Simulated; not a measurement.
{"material": "YSb on InAlAs₂(110)", "family": "semiconductors under one contact", "design": {"semiconductor": "InAlAs2", "face": "(110)", "contact": "YSb"}, "name": "YSb on InAlAs₂(110)", "semiconductor": "InAlAs2", "semiconductor_face": "(110)", "contact": "YSb", "contact_structure": "rock salt", "contact_space_group": "Fm-3m", "spin": "none, so any magnetic order is left out", "terminating_element": null, "segregated_element": null, "method": "Periodic cells of alternating semiconductor and contact, each with two interfaces and its own orientation of the contact, which takes the strain. The learned potential PET-MAD chose each cell's endings and arrangement. Our DFT code then relaxed all but the semiconductor's middle in r²SCAN (PAW, 480 eV). A barrier joins r²SCAN's Fermi level to the bulk's HSE06 band edges through the electrostatic potential in that middle, with spin–orbit coupling in the valence edge. It and the interface energy are means of the cell's two interfaces. The interface energy is against the bulk semiconductor and the strained contact, whose strain energy is the learned potential's, at the chemical potentials given, which are in the middle of any range that is left free, and against the pure element for any added atoms. That with no reservoir has each cell at the potentials that favour it least, of those that the two crystals allow with the difference between the two mixed elements held as given. A relaxation has settled once its forces are under 0.12 eV/Å and the next step promises under 0.03 eV, or once they are under 0.35 eV/Å and two steps have gained under 0.03 eV.", "check_against_measurements": {"summary": "The calculated electron barriers were compared with 84 published values, for cleanly laid metals and a few silicides on 16 semiconductors, and their difference between two semiconductors under one contact was 0.42 eV off (root mean square), or 0.38 eV without two partly finished cases. Diamond, SiC, GaN and ZnO were then set aside, as their barriers had been 0.6 to 1.2 eV off in separate checks of changing the contact, and on the other eleven it was 0.30 eV off, against 0.58 eV for predicting none, with barriers that were 0.16 eV too low on average, and nearly 0.4 eV on ZnS, ZnTe and CdTe. The difference between two contacts on one III–V crystal was worse than predicting none, and so was that between two nitrides or other such compounds on Si or Ge. On Ge, counting a later comparison, six of the seven contacts that were calculated under 0.35 eV measure 0.49 to 0.60. The ordered alloys, InAs, GaSb, AlSb, AlP, BP, BAs, BeTe, CdSe, the polar faces of CdS, compound contacts on any of these but Si and Ge, hole barriers, interface energies and the effect of changing the face are unchecked.", "properties": {"electron barrier": {"bar": "missed, with an error in a change of 0.42 eV, against a bar of 0.40 and 1.50 for predicting no change, once two partly finished cases are counted", "least_change_taken_as_resolved": "0.45 eV"}}, "failed": {"a barrier's change between two contacts on one III–V crystal": "an error in a change of 0.22 eV, against a bar of 0.40 and 0.17 for predicting no change", "a barrier's change between two nitrides or other such compounds on Si or Ge": "an error in a change of 0.36 eV, against a bar of 0.40 and 0.26 for predicting no change"}}, "notes": ["arsenic's chemical potential is against its layers as r²SCAN relaxed them, which lie much further apart than in grey arsenic", "every interface is clean and at 0 K; the search lets the outer 3 to 4 Å of each crystal mix, which for a reactive metal can take up most or all of the contact, as that may be only 11 Å thick", "the search is short and can miss the lowest arrangement, and the barriers have no image lowering or band bending", "the k-mesh is shifted to leave out the zone's centre, so states at a band's very edge aren't sampled; a negative barrier means that the Fermi level lies in the band, and its size is rough", "VASP supplied the band edges' small steps from the k-mesh to the true extrema, and the spin–orbit shift", "the two mixed elements' chemical potentials differ as the energies of formation of InAs and AlAs do, or as nearly as the contact allows", "InAlAs₂ is an ordered crystal, which stands for the alloy with equal parts"], "caution": "Some of these results are doubtful; see the notes after them.", "electron_barrier_eV": -0.04, "hole_barrier_eV": 1.4, "hse06_band_gap_eV": 1.36, "interface_energy_J_per_m2": -0.36, "interface_energy_with_no_reservoir_J_per_m2": 0.98, "values_are": "means over the cells", "cells_without_a_result": 0, "barrier_standard_error_eV": 0.19, "barrier_standard_error_is": "from the difference between a cell's two interfaces", "chemical_potentials_against_the_elements_eV": {"In": -0.37, "Al": -0.85, "As": -0.37, "Y": -1.42, "Sb": -1.42}, "cells": [{"contact_face": "(110)", "contact_strains_percent": [-5.0, -5.3], "area_angstrom2": 49.0, "formula": "Al12As27In12Sb8Y13", "electron_barrier_eV": -0.04, "hole_barrier_eV": 1.4, "interface_energy_J_per_m2": -0.36, "rough_electron_barriers_at_the_semiconductors_upper_and_lower_faces_from_the_field_in_its_middle_eV": [0.15, -0.23], "k_mesh": [4, 4, 1], "largest_force_eV_per_angstrom": 0.044, "relaxation_settled": true, "thickest_mixed_layer_angstrom": 2.0, "contact_atoms": 21, "contact_atoms_over_3.6_angstrom_from_the_semiconductors": 12, "structure_from_the_learned_potential": {"lattice_angstrom": [[4.156, 5.901, 0.0], [-4.156, 5.901, 0.0], [-0.081, 0.334, 38.287]], "species": ["Sb", "Sb", "Y", "Y", "As", "Y", "As", "Y", "Y", "Al", "As", "As", "Al", "As", "As", "In", "In", "Al", "Al", "As", "As", "As", "As", "In", "In", "Al", "As", "Al", "As", "As", "As", "In", "In", "Al", "As", "Al", "As", "As", "As", "In", "In", "Al", "As", "Al", "As", "As", "As", "In", "In", "As", "Al", "Al", "As", "In", "As", "As", "In", "Y", "Y", "As", "Sb", "Sb", "Y", "Y", "Y", "Y", "Sb", "Sb", "Y", "Y", "Sb", "Sb"], "cartesian_positions_angstrom": [[2.112, 7.934, -15.963], [-1.97, 7.928, -15.952], [2.16, 4.98, -15.846], [-2.026, 4.98, -15.825], [0.082, 4.982, -13.8], [0.071, 2.021, -13.767], [0.037, 10.882, -13.709], [0.092, 7.938, -13.654], [2.074, 4.954, -11.769], [-1.142, 4.276, -11.754], [-2.028, 7.946, -11.759], [2.222, 7.793, -11.712], [-3.078, 5.736, -11.48], [0.08, 4.55, -9.432], [-0.042, 10.565, -9.395], [2.02, 8.864, -9.287], [-2.076, 8.748, -9.252], [0.031, 5.843, -7.297], [-0.022, 11.801, -7.259], [2.063, 7.237, -7.273], [-2.046, 7.17, -7.237], [0.0, 10.455, -5.194], [0.0, 4.554, -5.194], [2.078, 2.951, -5.194], [2.078, 8.852, -5.194], [4.156, 5.901, -3.117], [-2.078, 7.249, -3.117], [0.0, 5.901, -3.117], [2.078, 7.249, -3.117], [0.0, 10.455, -1.039], [0.0, 4.554, -1.039], [2.078, 2.951, -1.039], [2.078, 8.852, -1.039], [4.156, 5.901, 1.039], [-2.078, 7.249, 1.039], [0.0, 5.901, 1.039], [2.078, 7.249, 1.039], [0.0, 10.455, 3.117], [0.0, 4.554, 3.117], [2.078, 2.951, 3.117], [2.078, 8.852, 3.117], [4.156, 5.901, 5.194], [-2.078, 7.249, 5.194], [0.0, 5.901, 5.194], [2.078, 7.249, 5.194], [-0.018, 4.548, 7.264], [0.015, 10.446, 7.263], [-2.081, 8.894, 7.207], [2.076, 8.807, 7.345], [-2.085, 7.184, 9.222], [0.024, 5.876, 9.33], [-0.035, 11.771, 9.331], [2.074, 7.261, 9.53], [-2.089, 8.882, 11.118], [0.061, 10.494, 11.425], [-0.074, 4.602, 11.425], [2.078, 8.453, 11.99], [-2.092, 5.519, 13.328], [2.067, 5.202, 13.358], [-2.087, 8.245, 13.679], [-0.03, 5.309, 15.578], [0.001, 11.21, 15.58], [0.001, 2.361, 15.57], [-0.036, 8.263, 15.591], [-2.089, 5.306, 17.884], [2.061, 5.323, 17.874], [-2.105, 8.267, 17.819], [2.073, 8.266, 17.806], [-0.012, 8.262, 20.061], [-0.01, 2.363, 20.106], [-0.016, 11.217, 20.141], [-0.017, 5.314, 20.155]]}, "structure_relaxed_in_r2scan": {"lattice_angstrom": [[4.156, 5.901, 0.0], [-4.156, 5.901, 0.0], [-0.085, 0.336, 38.264]], "species": ["Sb", "Sb", "Y", "Y", "As", "Y", "As", "Y", "Y", "Al", "As", "As", "Al", "As", "As", "In", "In", "Al", "Al", "As", "As", "As", "As", "In", "In", "Al", "As", "Al", "As", "As", "As", "In", "In", "Al", "As", "Al", "As", "As", "As", "In", "In", "Al", "As", "Al", "As", "As", "As", "In", "In", "As", "Al", "Al", "As", "In", "As", "As", "In", "Y", "Y", "As", "Sb", "Sb", "Y", "Y", "Y", "Y", "Sb", "Sb", "Y", "Y", "Sb", "Sb"], "cartesian_positions_angstrom": [[2.138, 7.926, -15.922], [-1.985, 7.924, -15.921], [2.156, 4.974, -15.856], [-2.022, 4.972, -15.83], [0.07, 4.986, -13.792], [0.083, 2.003, -13.756], [0.066, 10.877, -13.681], [0.084, 7.934, -13.672], [2.076, 4.95, -11.798], [-1.144, 4.259, -11.794], [-2.018, 7.938, -11.723], [2.213, 7.796, -11.688], [-3.079, 5.735, -11.485], [0.046, 4.567, -9.424], [-0.034, 10.566, -9.39], [2.014, 8.854, -9.277], [-2.092, 8.776, -9.245], [0.023, 5.843, -7.316], [-0.015, 11.802, -7.277], [2.064, 7.229, -7.245], [-2.05, 7.184, -7.221], [0.0, 10.455, -5.194], [0.0, 4.554, -5.194], [2.078, 2.951, -5.194], [2.078, 8.852, -5.194], [4.156, 5.901, -3.117], [-2.078, 7.249, -3.117], [0.0, 5.901, -3.117], [2.078, 7.249, -3.117], [0.0, 10.455, -1.039], [0.0, 4.554, -1.039], [2.078, 2.951, -1.039], [2.078, 8.852, -1.039], [4.156, 5.901, 1.039], [-2.078, 7.249, 1.039], [0.0, 5.901, 1.039], [2.078, 7.249, 1.039], [0.0, 10.455, 3.117], [0.0, 4.554, 3.117], [2.078, 2.951, 3.117], [2.078, 8.852, 3.117], [4.156, 5.901, 5.194], [-2.078, 7.249, 5.194], [0.0, 5.901, 5.194], [2.078, 7.249, 5.194], [-0.019, 4.551, 7.245], [0.013, 10.451, 7.245], [-2.082, 8.891, 7.222], [2.075, 8.813, 7.343], [-2.085, 7.193, 9.217], [0.021, 5.876, 9.329], [-0.035, 11.776, 9.329], [2.072, 7.26, 9.472], [-2.089, 8.885, 11.133], [0.057, 10.494, 11.392], [-0.079, 4.596, 11.392], [2.068, 8.464, 11.93], [-2.091, 5.507, 13.351], [2.065, 5.172, 13.402], [-2.09, 8.227, 13.678], [-0.031, 5.304, 15.564], [0.004, 11.205, 15.567], [0.035, 2.357, 15.684], [-0.067, 8.258, 15.691], [-2.089, 5.306, 17.918], [2.059, 5.32, 17.895], [-2.096, 8.265, 17.868], [2.066, 8.262, 17.825], [-0.01, 8.262, 20.111], [-0.015, 2.36, 20.122], [-0.019, 11.213, 20.129], [-0.013, 5.311, 20.141]]}}], "notes_on_the_results": {"notes": ["in cell 1 the two interfaces together are rich in the semiconductor's anions, as the search could choose among a face's endings and add atoms; a real contact with fewer to draw on could have another barrier", "at electron barriers under 0.08 eV the Fermi level is inside r²SCAN's own conduction band, whose electrons may hold the barrier up", "in its cell the two crystals have mixed, so the interface isn't abrupt: the barrier there is that of the mixed layer found, and not of the contact's own crystal and face, and the interface energy includes the heat of that reaction, as far as this thin cell and short search let it go", "the search could add or remove atoms at the chemical potentials given, as if from a reservoir, and the interface energy includes what that gained; had the two crystals been their only source, with pure elements left over or the alloy's proportions shifted, the same cells would give 0.98 J/m², or less if those elements reacted in turn"]}, "run_times": ["structure search with the learned potential PET-MAD, 3 runs (72 to 120 atoms): 307 to 447 s each on 16 vCPUs (AMD EPYC).", "r²SCAN relaxation in our DFT code (72 atoms): 129 s on 16 vCPUs (Intel Xeon).", "r²SCAN single point in our DFT code (72 atoms): 281 s on 16 vCPUs (Intel Xeon)."]}